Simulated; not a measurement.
{"formula": "Ba2GdInSe5", "space_group": "Cmc2_1", "property": "relaxed structure and ground state", "method": {"name": "rev-vdW-DF2", "program": "VASP 6.6.1", "in_general": "The crystal is relaxed with density functional theory in VASP, a plane-wave PAW code, using rev-vdW-DF2, a nonlocal van der Waals functional, with spin. DFT starts from a learned potential's guess (PET-MAD or PET-OMat) where that lies near the starting structure, and from the starting structure too where the guess goes far. A few collinear magnetic orders are tried wherever a moment survives, and the relaxation keeps the starting symmetry unless such an order lowers it. All this is at 0 K, for perfectly ordered crystals, without zero-point energy, spin–orbit coupling or a Hubbard U. VASP gives the energies, forces and stresses, and our own optimiser moves the atoms and the cell, with the stress corrected for the finite cutoff."}, "caution": "Some of these results are doubtful; see the notes after them.", "values": {"volume_Å3_per_atom": 29.86, "density_g_per_cm3": 5.82, "formation_energy_eV_per_atom": -1.69, "band_gap_eV": 0.98, "least_direct_gap_eV": 0.98, "magnetic_order": "antiferromagnetic", "net_spin_moment_μB_per_formula_unit": 0.0, "largest_atomic_spin_moment_μB": 6.88}, "structure": {"cell": {"a": 4.298, "b": 18.835, "c": 13.28}, "sites": [["Ba", "4a", 0, 0.1172, 0], ["Ba", "4a", 0, 0.1322, 0.3683], ["Gd", "4a", 0, 0.2103, 0.6659], ["In", "4a", 0, 0.4497, 0.2442], ["Se", "4a", 0, 0.049, 0.6281], ["Se", "4a", 0, 0.2912, 0.0235], ["Se", "4a", 0, 0.3134, 0.3165], ["Se", "4a", 0, 0.3581, 0.6817], ["Se", "4a", 0, 0.4942, 0.919]], "relaxed_in": "rev-vdW-DF2", "starting_structure": "a measured one from the Crystallography Open Database", "before_relaxation": {"space_group": "Cmc2_1", "cell": {"a": 4.269, "b": 18.79, "c": 13.269}, "sites": [["Ba", "4a", 0, 0.1166, 0], ["Ba", "4a", 0, 0.1319, 0.3678], ["Gd", "4a", 0, 0.2109, 0.664], ["In", "4a", 0, 0.4485, 0.2447], ["Se", "4a", 0, 0.0491, 0.6321], ["Se", "4a", 0, 0.2909, 0.0217], ["Se", "4a", 0, 0.3138, 0.314], ["Se", "4a", 0, 0.3581, 0.6814], ["Se", "4a", 0, 0.495, 0.9157]]}}, "measured": ["Measured at 153 K: a = 4.269 Å, b = 18.790 Å and c = 13.269 Å (Yin et al., Inorganic Chemistry, 2012; COD 4329521). The relaxed volume is 1.0% larger. In the measured cell, the relaxed fractional coordinates put every atom within 0.07 Å of its measured place."], "notes_on_the_results": {"notes": ["Relaxed Ba₂GdInSe₅: space group Cmc2_1, 18 atoms in the primitive cell, 29.86 Å³ per atom, 5.82 g/cm³", "Neighbours: Ba1 and Ba2 have 8 Se at 3.26 to 3.79 Å. Gd has 6 Se at 2.79 to 3.08 Å [GdSe₆ octahedron, uneven bonds, angles 83 to 97°]. In has 4 Se (1 at 2.55, 2 at 2.64 and 1 at 2.74 Å) [InSe₄, with angles of 94, 102, 109 and 122°]. Se1 has 2 In at 2.64 Å (109° apart), 1 Gd at 3.08 Å and 2 Ba at 3.56 and 3.79 Å. Se2 has 2 Gd at 2.86 Å (97° apart) and 3 Ba (1 at 3.29 and 2 at 3.31 Å). Se3 has 1 In at 2.74 Å, 2 Gd at 2.97 Å and 3 Ba (1 at 3.48 and 2 at 3.50 Å). Se4 has 1 Gd at 2.79 Å and 4 Ba (2 at 3.26 and 2 at 3.28 Å). Se5 has 1 In at 2.55 Å and 4 Ba (2 at 3.28 and 2 at 3.34 Å). The shortest Gd–In distance is 3.85 Å.", "Formation energy: −1.690 eV per atom, from bcc Ba (space group Im-3m), hcp Gd (space group P6_3/mmc, antiferromagnetic in rev-vdW-DF2, unlike the real metal), tetragonal In (space group I4/mmm) and trigonal Se (space group P3_121).", "Magnetism: undecided, since the lowest states are too close to rank with confidence. One has a net moment of 7.0 μB per formula unit, and the results here are for another, which is antiferromagnetic, with no net moment. Spins are parallel out to 4.30 Å, and opposed in all of the Gd–Gd pairs at 7.14 Å and in none at 8.60 Å. The spins form alternating (001) layers, 6.6 Å apart. The moments within atomic spheres, whose radii are about 0.4 of each atom's shortest bond and so grow with it, are Gd ±6.88 μB.", "No state is clearly lower than this one, of those found from seven collinear starts. On the structure relaxed from parallel spins, rougher runs with fewer k-points give the states these energies in meV per Gd, by the share of Gd–Gd pairs that are opposed: all at 4.30 Å, half at 7.14 Å and half at 9.66 Å, −2.4; none at 4.30 Å, all at 7.14 Å and all at 9.66 Å, −0.3; none at 4.30 Å, half at 7.14 Å and all at 9.66 Å, −0.3; this order (none at 4.30 Å, all at 7.14 Å and none at 9.66 Å), −0.2; parallel, 0. With the full k-points, and relaxed only where that promised a gain, this state lies 0.2 meV per Gd below parallel spins. Relaxing this order promised next to no gain, so its structure is the one to which the parallel start relaxed. The gap depends on the order: in rev-vdW-DF2 and on the same k-points, the other state, with a net moment of 7.0 μB per formula unit, has a gap that is 0.06 eV narrower. The list leaves out further states, from −0.2 up.", "Band gap (rev-vdW-DF2): 0.98 eV, direct, at Γ."]}, "run_times": {"this_calculation": ["VASP, rev-vdW-DF2 single point, 14 runs (spin-polarised): from 2.8 min (18 atoms, 10 k-points, light settings) to 43 min (36 atoms, 40 k-points) on 32 vCPUs, summing to 2.3 h.", "The learned potential PET-OMat, finite-difference Hessian to precondition DFT's relaxation, 2 runs (18 atoms): 11 to 12 s each on 4 vCPUs (AMD EPYC).", "VASP, rev-vdW-DF2 relaxation, 2 runs (18 atoms, spin-polarised): 12 min (10 k-points, 4 steps) and 25 min (20 k-points, 3 steps) on 32 vCPUs (Intel Xeon).", "VASP, rev-vdW-DF2 single point with band energies (18 atoms, 80 k-points, bands at 93 k-points, spin-polarised): 76 min on 32 vCPUs (AMD EPYC).", "Together these used 134 vCPU-hours."]}}